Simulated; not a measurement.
{"formula": "La3Ir3O11", "space_group": "Pn-3", "property": "dilute substitutional solute", "of": {"solute": "Mo"}, "method": {"name": "r²SCAN supercell, relaxed in a fixed cell and corrected for its strain", "program": "dft", "known_error": "In pure non-magnetic metals, plain r²SCAN missed 22 measured heats of solution by 0.13 eV on average and up to 0.5, 32 changes of volume by 0.6 Å³ and up to 3.8, with transition metals' the worst, and 18 bindings with a vacancy by 0.07 eV and up to 0.2, and all three heats at saturation were 0.3 to 0.7 eV too high; no compound was checked; no magnet was checked in this functional."}, "notes": ["An element's sites are numbered in the order in which the structure lists them.", "The values leave out spin–orbit coupling.", "The remaining notes are on the crystal's structure and ground state.", "Without a U, r²SCAN can turn an insulating oxide or halide with moments into a metal.", "The magnetic orders were compared without spin–orbit coupling, which is strong on Ir, and can change which is lowest.", "r²SCAN can give a metal moments that are too large, or that the real one lacks, and can choose the wrong order."], "caution": "The crystal's structure or ground state is in some doubt; see the notes after the results.", "values": {"replaces": "Ir", "heat_of_solution_from_its_element_eV": -5.04, "chemical_potential_of_the_replaced_atom_for_that_heat_from_its_element_eV": -0.71, "heat_of_solution_at_saturation_eV": 1.2, "change_of_volume_Å3_per_solute_atom": 1.3}, "structure": {"origin_choice": 2, "cell": {"a": 9.501}, "sites": [["La", "4b", 0, 0, 0], ["La", "8e", 0.3863, 0.3863, 0.3863], ["Ir", "12g", 0.0926, 0.75, 0.25], ["O", "8e", 0.1444, 0.1444, 0.1444], ["O", "12f", 0.614, 0.25, 0.25], ["O", "24h", 0.042, 0.0852, 0.747]], "relaxed_in": "r²SCAN", "starting_structure": "a measured one from the Crystallography Open Database"}, "ground_state": {"method": "r²SCAN", "program": "dft", "energy_above_hull_meV_per_atom": 0, "magnetic_order": "ferrimagnetic", "kind_of_order_is_decided_in_this_method": false}, "notes_on_the_results": {"notes": ["One atom of Mo took the place of one of Ir or La or O in a ferrimagnetic supercell of 68 atoms that repeats every 9.5 Å, and the atoms were relaxed in the fixed cell. Each of 11 unlike sites was calculated.", "Its heat of solution on Ir is −5.04 eV, counted from bcc Mo (space group Im-3m), so dissolving it gives off heat. That is for the growth of the host that favours the solute most, with a chemical potential, counted from the element at 0 K, of −0.71 eV for Ir, in equilibrium with O₂ gas at 1000 K and 1 bar and solid La₅Ir₂O₁₂ from Alexandria. The heat would be −5.04 eV on Ir, −1.92 eV on La2, −1.92 eV on La2, −1.65 eV on La1, 2.24 eV on O2, 2.29 eV on O2, 3.83 eV on O3, 3.83 eV on O3, 5.88 eV on O1 and 5.88 eV on O1, in the growth that favours each. So those differences needn't be site preferences. The Mo prefers the site of Ir to that of La2 by 3.18 eV where the host is grown poorest in Ir, the site of Ir to that of La2 by 3.06 eV where it is poorest in La, and the site of Ir to that of La2 by 2.99 eV where it is poorest in O. At saturation the heat on Ir is 1.20 eV, with chemical potentials, counted from the elements at 0 K, of −5.53 eV for Mo and 0.00 eV for Ir, in equilibrium with elemental Ir, solid IrO₂ from the Materials Project and solid La₂MoO₆ from the Materials Project. The higher the heat at saturation, the less dissolves.", "With the Mo on Ir, relaxing moves the nearest atoms: 6 O by 0.06 Å inwards on average. The Mo ends 0.06 Å off the site, and as nearest neighbours has 6 O at 1.91 to 1.96 Å. By the cell's stress and the host's bulk modulus, each atom of Mo would swell the crystal by 1.3 Å³, or 10% of a mean atom's volume. The Mo has next to no moment. It changes the crystal's net moment by −0.44 μB.", "On Ir the Mo would change the volume by +1.3 Å³, has next to no moment, and has 6 O at 1.91 to 1.96 Å. On La2 it would change the volume by −7.7 Å³, ends 0.77 Å off the site, has a moment of 0.42 μB along the host's, and has 4 O at 1.81 to 2.04 Å. On La2 it would change the volume by −7.7 Å³, ends 0.77 Å off the site, has a moment of 0.42 μB against the host's, and has 4 O at 1.81 to 2.04 Å. On La1 it would change the volume by −12.7 Å³, has a moment of 1.17 μB along the host's, and has 8 O at 2.09 to 2.29 Å.", "With the Mo on O2 or O2, a check fails. It changes the moments of atoms over 5.1 Å away by up to 0.6 μB, so the supercell has left the crystal's magnetic state. With the Mo on O1, a check fails. It changes the moments of atoms over 5.3 Å away by up to 0.7 μB, so the supercell has left the crystal's magnetic state. That bears only on a much dearer site's figure.", "No site between the atoms was calculated. Each cell was relaxed again after the Mo had been pushed 0.3 Å off its place, so that no symmetry could hold it. That lowered the cell's energy by 0.37 eV for the lone Mo on La2, 0.37 eV for the lone Mo on La2, 1.09 eV for the lone Mo on O2, 1.04 eV for the lone Mo on O2, 0.21 eV for the lone Mo on O1 and 0.21 eV for the lone Mo on O1, and the results above are for those forms. That relaxation also gained 0.04 eV for the lone Mo on Ir, but a later run or check failed there, so the results above leave that out. A lower form may still have been missed. Zero-point motion and the entropy of vibrations are left out.", "The remaining notes are on the crystal's structure and ground state.", "The magnetic order is undecided, since the lowest states are too close to rank with confidence.", "Spin–orbit coupling takes the ground state's largest spin moment from 0.44 to 0.14 μB."]}, "run_times": {"this_property": ["Choice of a supercell: 1 s on 16 vCPUs (AMD EPYC).", "r²SCAN single point (68 atoms, 250 k-points, spin-polarised): 3.2 min on 16 vCPUs (AMD EPYC).", "r²SCAN single point, 47 runs (68 atoms, spin-polarised): from 51 s (3×3×3 k-mesh) to 12 min (250 k-points) on 16 vCPUs (AMD EPYC), summing to 2.5 h.", "r²SCAN single point, 9 runs (68 atoms, 250 k-points, spin-polarised): 6.7 to 15 min each on 32 vCPUs (AMD EPYC), summing to 96 min.", "r²SCAN relaxation in a fixed cell, 45 runs (68 atoms, 3×3×3 k-mesh, spin-polarised): from 67 s (5 steps) to 12 min (17 steps) on 16 vCPUs, summing to 3.3 h.", "Together these used 145 vCPU-hours.", "Its runs, timed or not, include those on the perfect crystal, but not any shared ones behind its elements' energies and its competing phases."]}}